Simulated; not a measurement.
{"formula": "ZnGaAlTe4", "space_group": "I-4", "property": "large polarons", "method": {"name": "r²SCAN+rVV10, by Fröhlich's model and Feynman's solution of it, from the band masses, the Born charges and the vibrations at Γ, with the response to a field in r²SCAN", "program": "dft", "known_error": "In our tests on six simple semiconductors and halides, the electrons' coupling lay within 20% of the value that follows from measurements in five (listed by Devreese, arXiv:cond-mat/0004497) and was half of it in CuCl (whose measured phonon we took from memory), and holes, edges of d or f bands and compounds of Pb, Bi or Po weren't tested."}, "notes": ["Spin–orbit coupling is left out. Where an edge is made of the levels of Te, other than s levels, it can change that carrier's mass severalfold, and the other values change with the mass.", "Masses are in electron masses, at the polar phonons' energy from each band edge, and α is the Fröhlich coupling. The model leaves out short-range forces, which can trap a carrier whatever its α.", "Here k is in the reciprocal vectors of the cell that is given.", "The remaining notes are on the crystal's structure and ground state.", "The gap in r²SCAN+rVV10 is typically 20 to 30% too narrow, by our tests.", "With spin–orbit coupling a gap in r²SCAN+rVV10 is usually too narrow, so it needn't be nearer the real one than the gap without."], "caution": "Some of these results are doubtful; see the notes after them.", "structure": {"cell": {"a": 5.988, "c": 11.8}, "sites": [["Zn", "2a", 0, 0, 0], ["Ga", "2b", 0, 0, 0.5], ["Al", "2c", 0, 0.5, 0.25], ["Te", "8g", 0.2336, 0.2634, 0.6335]], "relaxed_in": "r²SCAN+rVV10", "starting_structure": "a calculated one, made by putting other elements into a structure from the Materials Project or the Crystallography Open Database and relaxing it with the learned potential PET-OMat"}, "values": {"electron_frohlich_coupling": 0.36, "electron_polaron_binding_meV": 9.8, "electron_polaron_mass_m_e": 0.34, "hole_frohlich_coupling": 0.438, "hole_polaron_binding_meV": 12, "hole_polaron_mass_m_e": 0.47, "mean_longitudinal_polar_phonon_meV": 27}, "ground_state": {"method": "r²SCAN+rVV10", "program": "dft", "energy_above_hull_meV_per_atom": 1, "magnetic_order": "none"}, "notes_on_the_results": {"notes": ["ε∞ is 8.27 and ε₀ is 10.7, and 1/ε∞ − 1/ε₀, as a mean over directions, is 0.0277. The longitudinal polar modes that screen most lie between 21 and 40 meV.", "Electrons, at the zone-boundary point k = (0, 0, 1): the conductivity mass is 0.32, and α uses ⟨√m⟩² = 0.32. Summed over the polar modes, α is 0.36, and with a mean phonon of 27 meV the length √(ħ/2mω) is 20.9 Å. The polaron is bound by 9.8 meV, and its mass is 0.34.", "Holes, at Γ: the conductivity mass is 0.43, and α uses ⟨√m⟩² = 0.48, over 2 bands. Summed over the polar modes, α is 0.44, and with a mean phonon of 27 meV the length √(ħ/2mω) is 17.1 Å. The polaron is bound by 11.9 meV, and its mass is 0.47. With the band's anisotropy, the coupling is taken to add to the polaron's mass as α = 0.48 would in a round band. By direction and band, the masses run from about 0.12 to 2.5 or more, so one mass stands for them only roughly.", "With so narrow a calculated gap, ε∞ and a light band's mass can be far off, and the polarons' values with them."]}, "run_times": {"this_property": ["r²SCAN+rVV10 finite-difference Γ-point phonons with their ground state (7 atoms, 75 k-points): 22 s on 16 vCPUs (AMD EPYC).", "r²SCAN DFPT permittivity and Born charges with their ground state (7 atoms, 75 k-points, 7×7×7 k-mesh for the density and further k-points of its own for the field's response): 31 s on 16 vCPUs (AMD EPYC).", "r²SCAN+rVV10 single point with band energies, 5 runs (7 atoms, 4×4×4 k-mesh): from 14 s (bands at 5 k-points) to 33 s (bands at 49 k-points) on 4 vCPUs (Intel Xeon), summing to 1.9 min.", "Together these used 22 vCPU-minutes."]}}